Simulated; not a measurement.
{"formula": "AuAlO2", "space_group": "P6_3/mmc", "property": "elastic stiffness", "method": {"name": "r²SCAN, from the stresses under strains of about 1% with the atoms relaxed, at 0 K", "program": "dft", "known_error": "In our tests of r²SCAN on semiconductors and insulators without moments, the bulk modulus was typically 6% from the measured one (167 crystals), and the shear modulus 4%, mostly too high (57)."}, "notes": ["The constants are the independent ones, in Voigt's notation, with x along a and y in the plane of a and b.", "The first three moduli are a polycrystal's, as Hill's means of Reuss's and Voigt's bounds, and they give the sound speeds and the Debye temperature. The hydrostatic bulk modulus is a single crystal's, in the limit of zero pressure. The minimum conductivity is Cahill's estimate of what vibrations alone would carry in the same solid fully disordered, at high temperature, and isn't the crystal's.", "An elastically stable crystal can still have unstable vibrations.", "The values leave out spin–orbit coupling."], "caution": "Some of these results are doubtful; see the notes after them.", "values": {"bulk_modulus_GPa": 195, "shear_modulus_GPa": 77.5, "young_modulus_GPa": 205, "poisson_ratio": 0.32, "elastically_stable": true, "elastic_constants_GPa": {"C11": 327, "C12": 104, "C13": 102, "C33": 512, "C44": 34.9}, "density_g_per_cm3": 9.55, "hydrostatic_bulk_modulus_GPa": 191, "bulk_modulus_bounds_GPa": [191, 198], "shear_modulus_bounds_GPa": [61.5, 93.5], "universal_anisotropy_index": 2.6, "bulk_over_shear_modulus": 2.51, "young_moduli_along_x_y_z_GPa": [284, 284, 464], "linear_compressibilities_along_x_y_z_per_TPa": [2.05, 2.05, 1.13], "longitudinal_sound_speed_km_per_s": 5.59, "transverse_sound_speed_km_per_s": 2.85, "mean_sound_speed_km_per_s": 3.19, "debye_temperature_K": 426, "minimum_lattice_thermal_conductivity_W_per_m_K": 1.3}, "structure": {"cell": {"a": 2.9, "c": 12.225}, "sites": [["Au", "2c", "1/3", "2/3", 0.25], ["Al", "2a", 0, 0, 0], ["O", "4f", "1/3", "2/3", 0.0771]], "relaxed_in": "r²SCAN", "starting_structure": "a calculated one from the Materials Project"}, "ground_state": {"method": "r²SCAN", "program": "dft", "energy_above_hull_meV_per_atom": 15, "magnetic_order": "none"}, "notes_on_the_results": {"notes": ["The crystal is so anisotropic that its polycrystal's shear modulus, and what follows from that, is only a rough guide.", "The remaining notes are on the crystal's structure and ground state.", "In our tests on compounds of Rh, Ir, Pd, Pt or Au with oxygen or a halogen, so narrow a gap in r²SCAN was typically 45 to 65% narrower than HSE06's, which may itself be too wide."]}, "run_times": {"this_property": ["r²SCAN relaxation in a fixed cell for the elastic constants, 2 runs (8 atoms, 300 k-points, 2 steps): 8 to 10 s each on 4 vCPUs (AMD EPYC).", "r²SCAN relaxation in a fixed cell for the elastic constants, 2 runs (8 atoms, 300 k-points): 11 s (5 steps) and 14 s (4 steps) on 16 vCPUs (AMD EPYC).", "Together these used 7.9 vCPU-minutes."]}}